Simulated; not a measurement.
{"series": "Loss of F from LaFZ2 as a radical, in the gas", "what_changes": "the ligand Z, which stays", "about": "These values are gathered from the members' own records, and the series may have further members that aren't given here. A pair of members is compared in the methods that have both. The methods disagree on it if two put it in opposite orders, each by more than any stated margin, and it's otherwise too close to tell if one is within that margin. Signs are counted likewise. A percentage is null where the mean size is within the margin. Agreement between methods doesn't show that they're right.", "quantities": [{"quantity": "the reaction's enthalpy at 298 K, in kJ/mol", "methods_and_checks": ["Single points, in Gaussian bases, on PBE0-D3(BJ) structures, with shared vibrational and spin–orbit terms. CCSD(T) is in a triple-zeta basis, with MP2's correction to quadruple zeta. A member may never have been made. The check that follows covers only the members that are marked as within it. On 30 measured transition metals' bond enthalpies (nearly all to F, Cl or methyl, and none of them to Zr or Hf), ωB97M-V is off by a mean of 18 kJ/mol (4.8%), and passes the marks that were set beforehand."], "members": [{"member": "LaCp2F (Z = Cp)", "note": "CCSD(T) is unsure for LaCp2, whose T1 diagnostic is 0.070.", "ωB97M-V": 660.6, "PBE0-D3(BJ)": 632.7, "r²SCAN-D4": 644.6, "ωB97M(2)": 644.5, "CCSD(T)": 649.2}, {"member": "LaF3 (Z = F)", "ωB97M-V": 655.9, "PBE0-D3(BJ)": 635.7, "r²SCAN-D4": 647.8, "ωB97M(2)": 639.8, "CCSD(T)": 640.9}, {"member": "LaFCl2 (Z = Cl)", "ωB97M-V": 672.8, "PBE0-D3(BJ)": 649.5, "r²SCAN-D4": 661.5, "ωB97M(2)": 658.3, "CCSD(T)": 654.5}], "agreement": {"margin": 4.0, "all methods": {"on_each_member's_sign": {"agree": 3, "disagree": 0}, "on_each_pair's_order": {"agree": 2, "disagree": 0, "too_close_to_tell": 1}}, "PBE0-D3(BJ) against ωB97M-V": {"on_each_member's_sign": {"agree": 3, "disagree": 0}, "on_each_pair's_order": {"agree": 2, "disagree": 0, "too_close_to_tell": 1}, "mean_difference": -23.8, "mean_absolute_difference_as_percent_of_the_mean_size": 3.6, "mean_absolute_difference_in_changes_between_members_as_percent_of_their_mean_size": 45.6}, "r²SCAN-D4 against ωB97M-V": {"on_each_member's_sign": {"agree": 3, "disagree": 0}, "on_each_pair's_order": {"agree": 2, "disagree": 0, "too_close_to_tell": 1}, "mean_difference": -11.8, "mean_absolute_difference_as_percent_of_the_mean_size": 1.8, "mean_absolute_difference_in_changes_between_members_as_percent_of_their_mean_size": 46.7}, "ωB97M(2) against ωB97M-V": {"on_each_member's_sign": {"agree": 3, "disagree": 0}, "on_each_pair's_order": {"agree": 3, "disagree": 0}, "mean_difference": -15.6, "mean_absolute_difference_as_percent_of_the_mean_size": 2.3, "mean_absolute_difference_in_changes_between_members_as_percent_of_their_mean_size": 9.5}, "CCSD(T) against ωB97M-V": {"on_each_member's_sign": {"agree": 3, "disagree": 0}, "on_each_pair's_order": {"agree": 3, "disagree": 0}, "mean_difference": -14.9, "mean_absolute_difference_as_percent_of_the_mean_size": 2.2, "mean_absolute_difference_in_changes_between_members_as_percent_of_their_mean_size": 40.8}}}, {"quantity": "the length of the bond that breaks, in Å", "methods_and_checks": ["Relaxed in PBE0-D3(BJ), in the DFT code. On 33 measured gas-phase bond lengths, PBE0-D3(BJ) is off by a mean of 0.009 Å (0.5%), and passes the marks that were set beforehand."], "members": [{"member": "LaCp2F (Z = Cp)", "PBE0-D3(BJ)": 2.117}, {"member": "LaF3 (Z = F)", "PBE0-D3(BJ)": 2.102}, {"member": "LaFCl2 (Z = Cl)", "PBE0-D3(BJ)": 2.066}]}]}